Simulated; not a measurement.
{"formula": "Rb2Na3Br5", "space_group": "C2/m", "property": "effective masses", "method": {"name": "r²SCAN+rVV10 without spin–orbit coupling or phonons, as the bare bands' conductivity masses, averaged over each edge's carriers at 300 K", "program": "The DFT code and BoltzTraP2 26.3.1", "known_error": "In our tests against HSE06 with spin–orbit coupling, r²SCAN's mean masses were 8% off for the electrons of 12 semiconductors and 13% off for the holes of nine, which were mostly too light."}, "notes": ["A carrier's mass is the harmonic mean over directions.", "The distance to the next band is the least at one k-point, among the states within 0.1 eV of the edge.", "The remaining notes are on the crystal's structure and ground state.", "The gap of a halide in r²SCAN+rVV10 is typically 25 to 35% too narrow, by our tests."], "structure": {"cell": {"a": 15.643, "b": 4.429, "c": 11.193, "beta": 125.27}, "sites": [["Rb", "4i", 0.1723, 0, 0.7679], ["Na", "2a", 0, 0, 0], ["Na", "4i", 0.3854, 0, 0.624], ["Br", "2d", 0, 0.5, 0.5], ["Br", "4i", 0.1937, 0, 0.3108], ["Br", "4i", 0.4149, 0, 0.0855]], "relaxed_in": "r²SCAN+rVV10", "starting_structure": "a calculated one from the Alexandria database"}, "values": {"electron_mass_mₑ": 0.37, "electron_masses_by_direction_mₑ": {"along b": 0.36, "along a": 0.37, "normal to the ab plane": 0.38}, "electron_density_of_states_mass_mₑ": 0.36, "effective_density_of_conduction_states_at_300_K_per_cm3": 5.5e+18, "conduction_bottom_at": "Γ", "distance_to_the_next_conduction_band_eV": 1.72, "hole_mass_mₑ": 2.5, "hole_masses_by_direction_mₑ": {"at 11° from c": 1.1, "at 11° from the normal to the bc plane": 5.5, "along b": 13}, "hole_density_of_states_mass_mₑ": 3.3, "effective_density_of_valence_states_at_300_K_per_cm3": 1.5e+20, "valence_top_at": "Γ", "distance_to_the_next_valence_band_eV": 0.09}, "ground_state": {"method": "r²SCAN+rVV10", "program": "dft", "energy_above_hull_meV_per_atom": 24, "magnetic_order": "none"}, "run_times": {"this_property": ["r²SCAN+rVV10 single point with band energies, 5 runs (10 atoms, 30 k-points): from 6 s (bands at 320 k-points) to 18 s (bands at 250 k-points) on 16 vCPUs, summing to 56 s.", "r²SCAN+rVV10 single point with band energies (10 atoms, 30 k-points, bands at 14 k-points): 5 s on 4 vCPUs (AMD EPYC).", "BoltzTraP2, band interpolation and Boltzmann transport (10 atoms, 8 bands, 580 irreducible k-points): 36 s on 4 vCPUs (Intel Xeon).", "Together these used 18 vCPU-minutes."]}}